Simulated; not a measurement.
{"material": "amorphous Al₆₁Te₃₉ oxide", "family": "optical oxide films and glasses", "design": {"base": "Al", "second": "Te", "second_percent": 39, "third": null, "third_percent": 0, "fourth": null, "fourth_percent": 0}, "nominal_atomic_percent": {"Al": 22.63, "O": 62.89, "Te": 14.47}, "method": "One cell of this glass, which learned potentials quenched from the melt and DFT then relaxed. One cell's values scatter about the glass's. Springs kept the hot anions from pairing. So fast a quench leaves more disorder than a real glass has, and the composition may really crystallise or unmix. VASP then calculated the cells in r²SCAN+rVV10 at one k-point, without spin. A cell counts as relaxed if no force is over 0.15 eV/Å. A learned potential proposes how the ions follow a strain or a field, and directions in which it slides are pinned. That can leave one cell's modulus a fifth too high. The moduli are Voigt's averages, an upper bound. Neighbours are counted within 1.32 times the cation's usual distance to its three nearest anions, and their means are over the cations. The mean bond length averages each kind of bond's median. The formation energy is from the elements' crystals and molecules, whose runs had their own cutoff and k-meshes, with no correction. The electrons' responses are plain r²SCAN's. The spectrum is of independent electrons on a finer mesh, with the empty bands raised by HSE06's shift. Tauc's line is fitted where α is 30,000 to 200,000 per cm, and no gap is given where it ends well below the cells' lowest transitions. The index is at 633 nm, from ε∞ in a finite field, with that spectrum's dispersion.", "check_against_measurements": {"summary": "Against measurements on dense films and bulk glasses of oxides and oxynitrides, this method's mean error, and its root-mean-square error in a change, were: density 1% low and 5% (45 cases); Young's modulus 18% low and 21% (29 cases); index 1% high and 3% (34 cases); dielectric constant κ 3% low and 37% (76 cases); Tauc gap 13% low and 23% (31 cases, and 1 with no value). Over amorphous materials of all sorts, they were 1% high and 2% for 50 bond lengths, and 1% high and 13% for 53 coordination numbers. No formation energy or thermal conductivity was compared.", "properties": {"density": {"bar": "met", "least_change_taken_as_resolved": "12%"}, "Young's modulus": {"bar": "missed, with an error in a change of 21% (23% among films), against a bar of 11% and 64% for predicting no change", "least_change_taken_as_resolved": "26%"}, "refractive index": {"bar": "missed, with an error in a change of 4.1% among films, against a bar of 3.5% and 19% for predicting no change", "least_change_taken_as_resolved": "7%"}, "dielectric constant κ": {"bar": "missed, with an error in a change of 37% (45% among films), against a bar of 15% and 90% for predicting no change", "least_change_taken_as_resolved": "57%"}, "Tauc gap": {"bar": "missed, with an error in a change of 23%, against a bar of 9% and 39% for predicting no change", "least_change_taken_as_resolved": "26%"}, "mean bond length": {"bar": "missed, with an error in a change of 2.7% among films, against a bar of 2% and 22% for predicting no change", "least_change_taken_as_resolved": "4%"}, "mean coordination number": {"bar": "missed, with an error in a change of 13% (15% among films), against a bar of 10% and 69% for predicting no change", "least_change_taken_as_resolved": "17%"}}}, "atoms_in_the_cell": {"Al": 22, "O": 61, "Te": 14}, "density_g_per_cm3": 4.41, "youngs_modulus_gpa": 101.622, "mean_coordination": 4.417, "mean_bond_length_angstrom": 1.865, "formation_energy_ev_per_atom": -2.303, "bulk_modulus_gpa": 66.894, "shear_modulus_gpa": 40.753, "failures": [], "structure_from_the_learned_potential": {"cubic_cell_side_angstrom": 10.764, "positions_angstrom": {"Al": [[0.436, 10.227, 5.154], [5.822, 5.622, 7.766], [5.714, 0.119, 2.836], [8.766, 3.676, 5.331], [2.674, 5.779, 8.524], [0.738, 7.382, 3.21], [3.224, 9.793, 0.891], [5.741, 3.363, 5.756], [10.38, 5.822, 9.624], [4.762, 7.796, 9.808], [4.486, 1.782, 0.487], [0.331, 10.238, 2.4], [3.246, 9.704, 3.577], [6.997, 6.268, 0.03], [9.577, 7.869, 0.677], [4.459, 3.027, 8.694], [3.482, 0.64, 5.632], [7.618, 6.041, 5.48], [1.942, 7.098, 0.434], [9.8, 10.486, 10.59], [3.841, 0.092, 8.758], [4.137, 5.078, 0.459]], "O": [[9.449, 4.227, 9.237], [2.08, 10.135, 2.204], [6.455, 1.836, 6.218], [0.092, 0.822, 0.922], [8.902, 8.897, 9.99], [10.053, 6.947, 2.227], [0.306, 0.991, 6.232], [9.944, 9.463, 1.314], [7.372, 4.55, 0.846], [0.364, 8.985, 3.808], [2.499, 9.973, 7.908], [2.826, 2.251, 5.906], [1.021, 3.036, 2.274], [3.643, 8.103, 4.406], [0.081, 9.168, 6.605], [0.265, 4.942, 0.55], [7.025, 1.157, 3.692], [6.733, 7.609, 9.508], [4.938, 9.477, 9.207], [9.385, 3.044, 0.839], [5.214, 6.483, 0.307], [1.037, 4.191, 6.027], [5.939, 0.94, 1.184], [2.031, 7.347, 2.102], [4.5, 0.211, 4.214], [9.322, 5.367, 5.451], [2.21, 10.399, 4.954], [9.109, 2.964, 3.802], [0.928, 5.525, 8.473], [8.932, 6.224, 0.082], [3.081, 4.133, 8.01], [5.487, 3.861, 7.476], [4.782, 3.311, 4.333], [7.439, 7.47, 1.399], [7.19, 10.727, 8.107], [8.559, 0.142, 5.939], [5.488, 1.42, 9.491], [6.848, 9.501, 3.143], [0.351, 7.387, 10.499], [4.419, 6.541, 8.521], [3.728, 2.123, 2.064], [4.572, 0.153, 6.956], [2.733, 5.729, 10.363], [10.253, 0.454, 3.695], [3.22, 1.784, 8.45], [8.403, 0.816, 10.316], [3.127, 8.342, 10.605], [9.481, 6.816, 8.359], [9.099, 2.85, 6.792], [2.45, 6.816, 6.895], [4.455, 3.479, 10.451], [4.993, 6.054, 5.955], [7.125, 4.352, 5.331], [1.001, 6.169, 4.41], [7.166, 6.631, 7.069], [6.798, 5.124, 9.283], [7.477, 7.114, 4.166], [0.175, 10.469, 9.203], [4.482, 9.6, 2.13], [3.926, 4.856, 2.161], [3.435, 0.424, 10.62]], "Te": [[6.257, 7.753, 2.856], [6.491, 10.76, 6.28], [1.764, 2.833, 7.352], [9.487, 5.093, 1.727], [6.654, 10.722, 10.114], [0.389, 5.982, 6.179], [9.499, 1.086, 7.286], [4.053, 7.665, 6.198], [3.227, 3.498, 3.262], [7.86, 3.573, 9.949], [0.964, 8.996, 8.285], [8.707, 1.385, 2.886], [0.551, 2.699, 0.537], [8.15, 8.097, 8.283]]}}, "structure_relaxed_by_dft": {"cubic_cell_side_angstrom": 10.811, "positions_angstrom": {"Al": [[0.444, 10.268, 5.181], [5.831, 5.659, 7.792], [5.734, 0.088, 2.852], [8.793, 3.702, 5.312], [2.681, 5.817, 8.564], [0.733, 7.427, 3.225], [3.233, 9.842, 0.902], [5.77, 3.383, 5.786], [10.433, 5.842, 9.648], [4.776, 7.836, 9.854], [4.52, 1.782, 0.486], [0.325, 10.3, 2.403], [3.247, 9.744, 3.597], [7.011, 6.296, 0.039], [9.669, 7.892, 0.661], [4.49, 3.057, 8.741], [3.505, 0.632, 5.661], [7.673, 6.072, 5.53], [1.961, 7.132, 0.437], [9.827, 10.514, 10.633], [3.857, 0.097, 8.802], [4.149, 5.098, 0.467]], "O": [[9.452, 4.276, 9.255], [2.078, 10.193, 2.212], [6.484, 1.855, 6.258], [0.071, 0.823, 0.909], [8.941, 8.908, 10.05], [10.109, 6.969, 2.219], [0.295, 0.986, 6.236], [10.019, 9.486, 1.307], [7.405, 4.578, 0.82], [0.371, 9.038, 3.824], [2.478, 10.078, 7.948], [2.873, 2.258, 5.951], [1.048, 3.032, 2.226], [3.625, 8.139, 4.454], [0.107, 9.206, 6.636], [0.24, 4.947, 0.521], [7.061, 1.098, 3.73], [6.769, 7.64, 9.57], [4.938, 9.51, 9.243], [9.421, 3.062, 0.818], [5.223, 6.509, 0.303], [1.113, 4.223, 6.049], [5.962, 0.915, 1.194], [2.022, 7.379, 2.109], [4.523, 0.193, 4.243], [9.377, 5.388, 5.462], [2.219, 10.456, 4.972], [9.092, 2.956, 3.789], [0.941, 5.532, 8.514], [8.977, 6.257, 0.085], [3.107, 4.164, 8.048], [5.509, 3.885, 7.509], [4.834, 3.343, 4.34], [7.454, 7.435, 1.443], [7.204, 10.788, 8.164], [8.587, 0.182, 5.996], [5.507, 1.418, 9.564], [6.868, 9.502, 3.116], [0.371, 7.401, 10.534], [4.435, 6.571, 8.569], [3.799, 2.127, 2.082], [4.598, 0.174, 6.998], [2.748, 5.76, 10.414], [10.25, 0.451, 3.686], [3.254, 1.814, 8.497], [8.423, 0.795, 10.381], [3.137, 8.383, 10.664], [9.526, 6.864, 8.406], [9.198, 2.888, 6.761], [2.468, 6.875, 6.941], [4.482, 3.499, 10.502], [4.986, 6.085, 6.011], [7.155, 4.385, 5.376], [0.983, 6.206, 4.426], [7.195, 6.657, 7.117], [6.815, 5.153, 9.323], [7.501, 7.142, 4.208], [0.133, 10.483, 9.223], [4.476, 9.644, 2.155], [3.947, 4.852, 2.168], [3.452, 0.426, 10.673]], "Te": [[6.296, 7.753, 2.89], [6.525, 0.019, 6.346], [1.82, 2.862, 7.386], [9.526, 5.128, 1.697], [6.682, 10.776, 10.17], [0.402, 5.981, 6.186], [9.56, 1.142, 7.293], [4.067, 7.704, 6.233], [3.282, 3.489, 3.268], [7.879, 3.618, 9.976], [0.981, 9.053, 8.311], [8.708, 1.372, 2.886], [0.52, 2.691, 0.514], [8.182, 8.125, 8.355]]}}, "run_times": ["melt and quench on the learned potential PET-MAD-S 1.6 (with VASP's single points, to correct its pressure), 6 runs (97 atoms): 5,481 to 5,942 s each on 4 vCPUs (AMD EPYC).", "r²SCAN+rVV10 relaxation in VASP, 6 runs (97 atoms): 196 to 454 s each on 16 vCPUs (AMD EPYC, Intel Xeon).", "r²SCAN response to a field in VASP, 4 runs (97 atoms): 497 to 1,188 s each on 16 vCPUs (AMD EPYC, Intel Xeon).", "r²SCAN+rVV10 force constants in VASP, 4 runs (97 atoms): 292 to 461 s each on 16 vCPUs (AMD EPYC).", "r²SCAN+rVV10 elastic constants in VASP, 6 runs (97 atoms): 511 to 1,078 s each on 16 vCPUs (AMD EPYC, Intel Xeon).", "HSE06 levels in VASP, 4 runs (97 atoms): 82 to 166 s each on 16 vCPUs (AMD EPYC, Intel Xeon).", "r²SCAN optical spectrum in VASP, 4 runs (97 atoms): 422 to 561 s each on 16 vCPUs (AMD EPYC)."]}